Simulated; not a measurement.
{"formula": "LiMgAuSn", "space_group": "F-43m", "property": "surface energy and work function", "of": {"face": "(1 0 0)", "terminations": ["half a plane of MgSn, with LiAu at 1.66 Å beneath it as cut", "half a plane of MgSn, with LiAu at 1.66 Å beneath it as cut"]}, "method": {"name": "r²SCAN on a slab", "program": "dft", "known_error": "In our r²SCAN tests, work functions were 0.2 eV too low on average and up to 0.7 (37 faces of 16 crystals), and five elements' mean surface energies within 21% of measurement; compounds' are untested."}, "notes": ["The surface stress is rough: in our test on one face of a metal, it went from 0.8 to 1.9 N/m with the mesh and the thickness.", "The cut leaves half of one plane on each side, and a face that ends in a whole plane can have very different values.", "The cut breaks 18.2 Mg–Sn (3.31 Å), 9.1 Au–Sn (2.87 Å), 9.1 Li–Au (3.31 Å), 9.1 Li–Mg (2.87 Å), 9.1 Li–Sn (2.87 Å) and 9.1 Mg–Au (2.87 Å) bonds per nm², for the two new faces together.", "The slab's two sides end in the same planes, but their atoms may lie differently, so its energy and stress are their means, and any pair of numbers has one for each.", "The slab is bare and stoichiometric. A learned potential (PET-OMat) chose its cut and starting positions, from which r²SCAN relaxed it, with its middle held. A reconstruction may have been missed, and no other thickness was tried.", "The values leave out spin–orbit coupling."], "caution": "Some of these results are doubtful; see the notes after them.", "values": {"mean_surface_energy_J_per_m2": 0.57, "work_function_eV": [3.85, 3.77], "mean_tensile_surface_stress_averaged_over_directions_N_per_m": 1.6, "outer_atoms_move_out_from_slab_middle_A": [{"Mg": -0.48, "Sn": -0.02}, {"Mg": -0.34, "Sn": -0.2}]}, "structure": {"cell": {"a": 6.626}, "sites": [["Li", "4a", 0, 0, 0], ["Mg", "4c", 0.25, 0.25, 0.25], ["Au", "4b", 0.5, 0.5, 0.5], ["Sn", "4d", 0.75, 0.75, 0.75]], "relaxed_in": "r²SCAN", "starting_structure": "a calculated one from the Materials Project", "slab": {"atoms": 40, "thickness_A": 16.6, "surface_cell": {"a": 4.68, "b": 9.37, "gamma": 90.0}}}, "ground_state": {"method": "r²SCAN", "program": "dft", "energy_above_hull_meV_per_atom": 72, "magnetic_order": "none"}, "notes_on_the_results": {"notes": ["Relaxing moves Li atoms by up to 2.3 Å, so the values are of a face that has rearranged, and may no longer end as it was cut.", "Relaxed in a learned potential, the crystal itself gains a little by distorting, which may have lowered this surface energy by up to 0.03 J/m².", "Another cut of this face gives 0.58 J/m²."]}, "run_times": {"this_property": ["The learned potential PET-OMat, first guess at the structure, which DFT may not use (4 atoms): 9 s on 4 vCPUs (AMD EPYC).", "The learned potential PET-OMat, screening and relaxations of candidate slabs, 3 runs (at most 112 atoms): from 36 s (1 face) to 2.6 min (8 faces) on 16 vCPUs, summing to 4.5 min.", "r²SCAN relaxation in a fixed cell, 6 runs (cell with vacuum): from 15 s (16 atoms, 64 k-points, 5 steps) to 3.4 min (56 atoms, 20 k-points, 6 steps) on 16 vCPUs, summing to 8.1 min.", "r²SCAN single point, 8 runs: from 34 s (8 atoms, 1,386 k-points) to 1.9 min (28 atoms, 84 k-points, cell with vacuum) on 16 vCPUs, summing to 8.6 min.", "r²SCAN single point, 4 runs: from 32 s (16 atoms, 144 k-points, cell with vacuum) to 70 s (8 atoms, 1,620 k-points) on 4 vCPUs (AMD EPYC), summing to 3.4 min.", "Together these used 5.9 vCPU-hours.", "These runs were for 6 cuts of its faces together."]}}